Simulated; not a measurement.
{"formula": "MgNi4CoO8", "space_group": "P-1", "property": "a calculation that gave no result", "of": {"calculation": "the spins' linear response", "settings": {"transition": "Curie", "functional": "r2SCAN"}}, "method": {"name": "the spins' linear response, for the crystal as relaxed in r²SCAN+U (U = 2.4 eV on Ni and 2.3 eV on Co)", "program": "dft"}, "notes": ["The remaining notes are on the crystal's structure and ground state.", "In our tests on oxides, the gap in r²SCAN with a U missed measured ones by 0.5 eV on average, and was about as often too wide as too narrow.", "r²SCAN+U can choose the wrong magnetic order, or give one to a crystal that really has none."], "caution": "The crystal's structure or ground state is in some doubt; see the notes after the results.", "structure": {"cell": {"a": 5.733, "b": 5.815, "c": 5.828, "alpha": 89.69, "beta": 119.52, "gamma": 119.59}, "sites": [["Mg", "1a", 0, 0, 0], ["Ni", "1d", 0.5, 0, 0], ["Ni", "1f", 0.5, 0, 0.5], ["Ni", "1g", 0, 0.5, 0.5], ["Ni", "1h", 0.5, 0.5, 0.5], ["Co", "1b", 0, 0, 0.5], ["O", "2i", 0.0009, 0.7749, 0.7273], ["O", "2i", 0.0441, 0.7941, 0.2951], ["O", "2i", 0.4634, 0.2097, 0.7086], ["O", "2i", 0.5011, 0.2276, 0.2726]], "relaxed_in": "r²SCAN+U (U = 2.4 eV on Ni and 2.3 eV on Co)", "starting_structure": "a calculated one from the Materials Project"}, "ground_state": {"method": "r²SCAN+U", "program": "dft", "energy_above_hull_meV_per_atom": 30, "magnetic_order": "ferrimagnetic"}, "notes_on_the_results": {"notes": ["The calculation in r²SCAN gave no ordering temperature. The response leaves out the U with which the crystal was relaxed. In this calculation its electrons settled in a metallic state, which is probably not their lowest, so there are no values.", "The remaining notes are on the crystal's structure and ground state.", "Learned potentials relaxed some other structures of this formula and put them higher, and DFT didn't calculate them, so one may still be lower."]}, "run_times": {"this_calculation": ["r²SCAN single point (14 atoms, 5×5×5 k-mesh, spin-polarised, light settings): 19 s on 16 vCPUs (AMD EPYC)."]}}